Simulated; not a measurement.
{"formula": "Pd3In7", "space_group": "Im-3m", "property": "surface energy and work function", "of": {"face": "(1 0 0)", "terminations": ["4 In, with 2 In at 0.84 Å beneath it as cut", "Pd, with Pd4In4 at 1.44 Å beneath it as cut"]}, "method": {"name": "r²SCAN on a slab", "program": "dft", "known_error": "In our r²SCAN tests, work functions were 0.2 eV too low on average and up to 0.7 (37 faces of 16 crystals), and five elements' mean surface energies within 21% of measurement; compounds' are untested."}, "notes": ["The surface stress is rough: in our test on one face of a metal, it went from 0.8 to 1.9 N/m with the mesh and the thickness.", "The cut breaks 17.7 Pd–In (2.78 to 2.80 Å) and 8.9 In–In (3.08 to 3.36 Å) bonds per nm², for the two new faces together.", "The slab's two sides differ, so its energy and stress are their means, and any pair of numbers is in the order of the terminations.", "The slab is bare and stoichiometric. A learned potential (PET-OMat) chose its cut and starting positions, from which r²SCAN relaxed it, with its middle held. A reconstruction may have been missed, and no other thickness was tried."], "values": {"mean_surface_energy_J_per_m2": 1.04, "work_function_eV": [4.19, 4.21], "mean_tensile_surface_stress_averaged_over_directions_N_per_m": 0.4, "outer_atoms_move_out_from_slab_middle_A": [{"In": -0.11}, {"Pd": -0.25}]}, "structure": {"cell": {"a": 9.502}, "sites": [["Pd", "12e", 0.3482, 0, 0], ["In", "12d", 0.25, 0, 0.5], ["In", "16f", 0.1618, 0.1618, 0.1618]], "relaxed_in": "r²SCAN", "starting_structure": "a calculated one from the Materials Project", "slab": {"atoms": 60, "thickness_A": 14.3, "surface_cell": {"a": 9.5, "b": 9.5, "gamma": 90.0}}}, "ground_state": {"method": "r²SCAN", "program": "dft", "energy_above_hull_meV_per_atom": 0, "magnetic_order": "none"}, "notes_on_the_results": {"notes": ["Another cut of this face gives 1.03 J/m², as the mean of its two sides.", "Another cut of this face gives 1.08 J/m²."]}, "run_times": {"this_property": ["The learned potential PET-OMat, first guess at the structure, which DFT may not use (20 atoms): 10 s on 4 vCPUs (AMD EPYC).", "The learned potential PET-OMat, screening and relaxations of candidate slabs, 3 runs (at most 112 atoms): from 68 s (1 face) to 4.5 min (7 faces) on 16 vCPUs (AMD EPYC), summing to 6.9 min.", "r²SCAN relaxation in a fixed cell, 6 runs (cell with vacuum): from 59 s (40 atoms, 25 k-points, 4 steps) to 2.6 min (60 atoms, 16 k-points, 7 steps) on 16 vCPUs (AMD EPYC), summing to 8.8 min.", "r²SCAN single point, 9 runs: from 35 s (20 atoms, 490 k-points) to 2.7 min (20 atoms, 600 k-points) on 16 vCPUs, summing to 12 min.", "Together these used 7.3 vCPU-hours.", "These runs were for 6 cuts of its faces together."]}}